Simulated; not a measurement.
{"material": "Mo₀.₇₅W₀.₂₅Se₂ on HfNCl", "family": "stacked monolayers of unlike semiconductors", "design": {"first": "HfNCl", "second": "Mo0.75W0.25Se2"}, "what": "The band offsets of one monolayer on another. The barrier for an electron is the second sheet's conduction edge less the first's, and for a hole the first's valence edge less the second's. Where a sheet's two faces are of different elements, the one named last faces the other sheet. A polar sheet's free structure may be given either way up. No sheet's stability was tested. Structures are Cartesian, in Å.", "method": "Each free sheet is relaxed in r²SCAN+rVV10 within its structure type, after a rough relaxation in PBEsol. Its band edges against the vacuum are HSE06's, with r²SCAN's shift by spin–orbit coupling. A slightly strained common cell, relaxed in r²SCAN+rVV10, adds the dipole that joining makes. It stands for a twisted or incommensurate stack, on which the spacing and binding depend. The sheets' mixing of states and screening of each other are left out, as are excitons, and an alloy is one ordered cell. All is in VASP, without spin polarisation.", "check_against_measurements": {"summary": "No barrier for electrons was scored against a measurement in this family. Five between dichalcogenides of Mo, W or Pt were missed by 0.07 eV on average (Baranowski 2017, Li 2021, Catanzaro 2023, Zhao 2024, Zhang 2025). The one that was found for another sheet, from MoS₂ into BN, is converted from two measurements for holes that disagree (Xing 2020, Huberich 2026), and the calculation is 1.3 eV under their mean. The barrier for holes failed its check, mostly through doubtful measurements that it missed by up to 2.8 eV, as from WSe₂ into SnS₂ (Zribi 2019). It was 0.4 to 0.5 eV too small into BN from three dichalcogenides (Ulstrup 2019, Sushko 2020, Magorrian 2022), and 0.4 too large from MoSe₂ into PbI₂ (Xiao 2020). From WS₂ into GaS it is 0.97 eV, against 0.58 for stoichiometric GaS and 0.92 for a sulphur-poor film (Lu 2021). The least change below is a guess from those misses. No binding energy was checked.", "properties": {"barrier for electrons": {"bar": "unchecked", "least_change_taken_as_resolved": "0.6 eV"}}, "failed": {"barrier for holes": "an error in a change of 1.12 eV, against a bar of 0.35 and 1.07 for predicting no change, mostly through three doubtful measurements among nine"}}, "caution": "Some of these results are doubtful; see the notes after them.", "first": {"name": "HfNCl", "formula": "HfNCl", "structure_type": "like β-ZrNCl", "edges_against_the_facing_vacuum_eV": {"r2SCAN": {"valence": -6.909, "conduction": -4.247}, "HSE06": {"valence": -7.413, "conduction": -4.01}, "HSE06_with_spin_orbit_shift": {"valence": -7.421, "conduction": -4.048}}, "edges_in_this_cell's_zone": ["0.06 Å⁻¹ from Γ", "K"], "gap_eV": 3.373, "least_direct_gap_eV": 3.602, "vacuum_rise_from_far_to_facing_side_eV": -0.0, "before_relaxing": {"symbols": ["Cl", "Hf", "N", "N", "Hf", "Cl"], "cell": [[3.62, 0.0, 0.0], [-1.81, 3.135012, 0.0], [0.0, 0.0, 20.081532]], "positions": [[1.81, 1.045004, 7.0], [0.0, 0.0, 8.740766], [-0.0, 2.090008, 9.190766], [0.0, 0.0, 10.890766], [-0.0, 2.090008, 11.340766], [1.81, 1.045004, 13.081532]]}, "relaxed": {"symbols": ["Cl", "Hf", "N", "N", "Hf", "Cl"], "cell": [[3.563949, 0.0, 0.0], [-1.781974, 3.08647, 0.0], [0.0, 0.0, 20.210818]], "positions": [[1.781974, 1.028823, 7.0], [0.0, -0.0, 8.801975], [0.0, 2.057647, 9.250031], [0.0, -0.0, 10.960787], [0.0, 2.057647, 11.408844], [1.781974, 1.028823, 13.210818]]}}, "second": {"name": "Mo0.75W0.25Se2", "formula": "Mo3WSe8", "structure_type": "trigonal prisms, with the metals ordered in a 2×2 cell", "edges_against_the_facing_vacuum_eV": {"r2SCAN": {"valence": -5.492, "conduction": -3.923}, "HSE06": {"valence": -5.688, "conduction": -3.773}, "HSE06_with_spin_orbit_shift": {"valence": -5.556, "conduction": -3.78}}, "edges_in_this_cell's_zone": ["K", "K"], "gap_eV": 1.776, "least_direct_gap_eV": 1.776, "vacuum_rise_from_far_to_facing_side_eV": -0.0, "before_relaxing": {"symbols": ["Se", "Mo", "Se", "Se", "Mo", "Se", "Se", "Mo", "Se", "Se", "W", "Se"], "cell": [[6.7072, 0.0, 0.0], [-3.3536, 5.808606, 0.0], [0.0, 0.0, 17.349461]], "positions": [[-0.0, 1.936202, 7.0], [0.0, 0.0, 8.674731], [-0.0, 1.936202, 10.349461], [-1.6768, 4.840505, 7.0], [-1.6768, 2.904303, 8.674731], [-1.6768, 4.840505, 10.349461], [3.3536, 1.936202, 7.0], [3.3536, 0.0, 8.674731], [3.3536, 1.936202, 10.349461], [1.6768, 4.840505, 7.0], [1.6768, 2.904303, 8.674731], [1.6768, 4.840505, 10.349461]]}, "relaxed": {"symbols": ["Se", "Mo", "Se", "Se", "Mo", "Se", "Se", "Mo", "Se", "Se", "W", "Se"], "cell": [[6.615529, 0.0, 0.0], [-3.307764, 5.729216, 0.0], [0.0, 0.0, 17.323961]], "positions": [[0.001049, 1.910344, 7.00189], [-3.303195, 5.726578, 8.661981], [0.001049, 1.910344, 10.322072], [-1.653882, 4.774347, 7.0], [-1.653882, 2.869885, 8.661981], [-1.653882, 4.774347, 10.323961], [3.306716, 1.910344, 7.00189], [-0.00457, 5.726578, 8.661981], [3.306716, 1.910344, 10.322072], [1.653882, 4.773136, 7.00189], [1.653882, 2.864608, 8.661981], [1.653882, 4.773136, 10.322072]]}}, "alignment": "type II, with electrons in HfNCl and holes in Mo₀.₇₅W₀.₂₅Se₂, 1.43 eV apart", "barriers_from_first_into_second_eV": {"electron": 0.348, "hole": -1.945}, "stack": {"principal_strains": [[0.0149, 0.0149], [-0.0143, -0.0143]], "spacing_A": 3.489, "rigid_binding_meV_per_A2": 14.62, "rise_of_second_sheet_by_the_dipole_eV": 0.08, "before_relaxing": {"symbols": ["Cl", "Hf", "N", "N", "Hf", "Cl", "Cl", "Hf", "N", "N", "Hf", "Cl", "Cl", "Hf", "N", "N", "Hf", "Cl", "Cl", "Hf", "N", "N", "Hf", "Cl", "Cl", "Hf", "N", "N", "Hf", "Cl", "Cl", "Hf", "N", "N", "Hf", "Cl", "Cl", "Hf", "N", "N", "Hf", "Cl", "Cl", "Hf", "N", "N", "Hf", "Cl", "Cl", "Hf", "N", "N", "Hf", "Cl", "Cl", "Hf", "N", "N", "Hf", "Cl", "Cl", "Hf", "N", "N", "Hf", "Cl", "Cl", "Hf", "N", "N", "Hf", "Cl", "Cl", "Hf", "N", "N", "Hf", "Cl", "Se", "Mo", "Se", "Se", "Mo", "Se", "Se", "Mo", "Se", "Se", "W", "Se", "Se", "Mo", "Se", "Se", "Mo", "Se", "Se", "Mo", "Se", "Se", "W", "Se", "Se", "Mo", "Se", "Se", "Mo", "Se", "Se", "Mo", "Se", "Se", "W", "Se", "Se", "Mo", "Se", "Se", "Mo", "Se", "Se", "Mo", "Se", "Se", "W", "Se"], "cell": [[13.04192, 0.0, 0.0], [-6.520959, 11.294635, 0.0], [0.0, 0.0, 26.810779]], "positions": [[-3.511286, 8.398576, 7.0], [-3.009673, 10.425817, 8.801975], [-1.504836, 8.977787, 9.250031], [-3.009673, 10.425817, 10.960787], [-1.504836, 8.977787, 11.408844], [-3.511286, 8.398576, 13.210818], [1e-06, 7.529758, 7.0], [0.501613, 9.556999, 8.801975], [2.00645, 8.108969, 9.250031], [0.501613, 9.556999, 10.960787], [2.00645, 8.108969, 11.408844], [1e-06, 7.529758, 13.210818], [3.511287, 6.66094, 7.0], [4.012899, 8.688181, 8.801975], [5.517736, 7.240151, 9.250031], [4.012899, 8.688181, 10.960787], [5.517736, 7.240151, 11.408844], [3.511287, 6.66094, 13.210818], [7.022573, 5.792121, 7.0], [7.524185, 7.819363, 8.801975], [9.029022, 6.371333, 9.250031], [7.524185, 7.819363, 10.960787], [9.029022, 6.371333, 11.408844], [7.022573, 5.792121, 13.210818], [-2.508061, 4.923303, 7.0], [-2.006449, 6.950545, 8.801975], [-0.501612, 5.502515, 9.250031], [-2.006449, 6.950545, 10.960787], [-0.501612, 5.502515, 11.408844], [-2.508061, 4.923303, 13.210818], [1.003225, 4.054485, 7.0], [1.504837, 6.081727, 8.801975], [3.009675, 4.633697, 9.250031], [1.504837, 6.081727, 10.960787], [3.009675, 4.633697, 11.408844], [1.003225, 4.054485, 13.210818], [4.514511, 3.185667, 7.0], [5.016123, 5.212909, 8.801975], [6.520961, 3.764878, 9.250031], [5.016123, 5.212909, 10.960787], [6.520961, 3.764878, 11.408844], [4.514511, 3.185667, 13.210818], [8.025797, 2.316849, 7.0], [8.527409, 4.344091, 8.801975], [10.032247, 2.89606, 9.250031], [8.527409, 4.344091, 10.960787], [10.032247, 2.89606, 11.408844], [8.025797, 2.316849, 13.210818], [11.537083, 1.448031, 7.0], [-1.003224, 3.475272, 8.801975], [0.501613, 2.027242, 9.250031], [-1.003224, 3.475272, 10.960787], [0.501613, 2.027242, 11.408844], [11.537083, 1.448031, 13.210818], [2.006449, 0.579213, 7.0], [2.508062, 2.606454, 8.801975], [4.012899, 1.158424, 9.250031], [2.508062, 2.606454, 10.960787], [4.012899, 1.158424, 11.408844], [2.006449, 0.579213, 13.210818], [-1.003224, 11.00503, 7.0], [6.019348, 1.737636, 8.801975], [7.524185, 0.289606, 9.250031], [6.019348, 1.737636, 10.960787], [7.524185, 0.289606, 11.408844], [-1.003224, 11.00503, 13.210818], [2.508062, 10.136212, 7.0], [9.530634, 0.868818, 8.801975], [4.514512, 10.715423, 9.250031], [9.530634, 0.868818, 10.960787], [4.514512, 10.715423, 11.408844], [2.508062, 10.136212, 13.210818], [6.019348, 9.267394, 7.0], [0.0, 0.0, 8.801975], [-5.016122, 9.846605, 9.250031], [0.0, 0.0, 10.960787], [-5.016122, 9.846605, 11.408844], [6.019348, 9.267394, 13.210818], [-1.32024, 4.874904, 19.808889], [3.565976, 5.814718, 18.148798], [-1.32024, 4.874904, 16.488707], [1.940241, 4.876098, 19.810779], [0.314505, 5.814717, 18.148798], [1.940241, 4.876098, 16.486818], [10.092474, 2.053036, 19.808889], [1.940241, 2.998861, 18.148798], [10.092474, 2.053036, 16.488707], [0.308967, 2.053036, 19.808889], [-1.32024, 2.993659, 18.148798], [0.308967, 2.053036, 16.488707], [5.20072, 4.874904, 19.808889], [10.086936, 5.814718, 18.148798], [5.20072, 4.874904, 16.488707], [8.461201, 4.876098, 19.810779], [6.835465, 5.814717, 18.148798], [8.461201, 4.876098, 16.486818], [3.571514, 2.053036, 19.808889], [8.461201, 2.998861, 18.148798], [3.571514, 2.053036, 16.488707], [6.829927, 2.053036, 19.808889], [5.20072, 2.993659, 18.148798], [6.829927, 2.053036, 16.488707], [-4.58072, 10.522222, 19.808889], [0.305497, 11.462035, 18.148798], [-4.58072, 10.522222, 16.488707], [-1.320239, 10.523416, 19.810779], [-2.945975, 11.462035, 18.148798], [-1.320239, 10.523416, 16.486818], [6.831994, 7.700354, 19.808889], [-1.320239, 8.646178, 18.148798], [6.831994, 7.700354, 16.488707], [-2.951513, 7.700354, 19.808889], [-4.580719, 8.640977, 18.148798], [-2.951513, 7.700354, 16.488707], [1.94024, 10.522222, 19.808889], [6.826457, 11.462035, 18.148798], [1.94024, 10.522222, 16.488707], [5.200721, 10.523416, 19.810779], [3.574985, 11.462035, 18.148798], [5.200721, 10.523416, 16.486818], [0.311034, 7.700354, 19.808889], [5.200721, 8.646178, 18.148798], [0.311034, 7.700354, 16.488707], [3.569447, 7.700354, 19.808889], [1.940241, 8.640977, 18.148798], [3.569447, 7.700354, 16.488707]]}, "relaxed": {"symbols": ["Cl", "Hf", "N", "N", "Hf", "Cl", "Cl", "Hf", "N", "N", "Hf", "Cl", "Cl", "Hf", "N", "N", "Hf", "Cl", "Cl", "Hf", "N", "N", "Hf", "Cl", "Cl", "Hf", "N", "N", "Hf", "Cl", "Cl", "Hf", "N", "N", "Hf", "Cl", "Cl", "Hf", "N", "N", "Hf", "Cl", "Cl", "Hf", "N", "N", "Hf", "Cl", "Cl", "Hf", "N", "N", "Hf", "Cl", "Cl", "Hf", "N", "N", "Hf", "Cl", "Cl", "Hf", "N", "N", "Hf", "Cl", "Cl", "Hf", "N", "N", "Hf", "Cl", "Cl", "Hf", "N", "N", "Hf", "Cl", "Se", "Mo", "Se", "Se", "Mo", "Se", "Se", "Mo", "Se", "Se", "W", "Se", "Se", "Mo", "Se", "Se", "Mo", "Se", "Se", "Mo", "Se", "Se", "W", "Se", "Se", "Mo", "Se", "Se", "Mo", "Se", "Se", "Mo", "Se", "Se", "W", "Se", "Se", "Mo", "Se", "Se", "Mo", "Se", "Se", "Mo", "Se", "Se", "W", "Se"], "cell": [[13.04192, 0.0, 0.0], [-6.520959, 11.294635, 0.0], [0.0, 0.0, 26.987874]], "positions": [[-3.511352, 8.398283, 7.0], [-3.009837, 10.426379, 8.785972], [-1.504519, 8.978371, 9.217954], [-3.010113, 10.427175, 10.921875], [-1.505107, 8.978062, 11.350956], [-3.516277, 8.405581, 13.13298], [4.9e-05, 7.529887, 7.003654], [0.502056, 9.557248, 8.786229], [2.006957, 8.108296, 9.218023], [0.502497, 9.557055, 10.921782], [2.007207, 8.108513, 11.351402], [-0.00476, 7.52799, 13.127308], [3.511916, 6.661681, 7.001899], [4.0136, 8.687807, 8.785956], [5.51819, 7.240111, 9.218198], [4.014444, 8.686979, 10.921879], [5.518298, 7.239696, 11.354248], [3.510812, 6.652856, 13.137412], [7.020734, 5.791596, 7.000885], [7.523986, 7.819105, 8.786036], [9.028724, 6.370694, 9.21759], [7.523917, 7.818683, 10.921852], [9.028132, 6.370565, 11.353635], [7.018956, 5.791647, 13.142952], [-2.507803, 4.922495, 7.001932], [-2.00719, 6.950431, 8.786423], [-0.502423, 5.502555, 9.218287], [-2.008163, 6.950641, 10.922257], [-0.50235, 5.502184, 11.352745], [-2.513808, 4.924555, 13.139153], [1.003639, 4.054589, 7.000047], [1.504905, 6.081041, 8.786503], [3.010396, 4.634152, 9.217739], [1.504693, 6.080511, 10.922426], [3.0106, 4.633961, 11.353877], [0.998786, 4.051198, 13.137753], [4.51596, 3.184335, 7.001002], [5.016803, 5.213074, 8.786345], [6.521, 3.765187, 9.217731], [5.01688, 5.213025, 10.922438], [6.520915, 3.765455, 11.354473], [4.519602, 3.185195, 13.141097], [8.026206, 2.318731, 7.00101], [8.527032, 4.343721, 8.786365], [10.032031, 2.895909, 9.21842], [8.526832, 4.344176, 10.922563], [10.031727, 2.896146, 11.354328], [8.032431, 2.320879, 13.138652], [11.537678, 1.447616, 7.001207], [-1.003592, 3.475136, 8.786378], [0.501606, 2.027544, 9.218868], [-1.004218, 3.474758, 10.922711], [0.501625, 2.027575, 11.354826], [11.539249, 1.446416, 13.141773], [2.005826, 0.578938, 7.001199], [2.508183, 2.606797, 8.786324], [4.01275, 1.158892, 9.218224], [2.508442, 2.607501, 10.922474], [4.013048, 1.159298, 11.353172], [2.00637, 0.583432, 13.140059], [-1.003926, 11.0054, 7.001899], [6.019034, 1.738751, 8.786233], [7.52374, 0.290159, 9.217448], [6.019658, 1.73941, 10.922348], [7.524058, 0.290588, 11.351586], [-0.999122, 11.011542, 13.128964], [2.507804, 10.136626, 7.000047], [9.530946, 0.869261, 8.786137], [4.514542, 10.715177, 9.218543], [9.531236, 0.868933, 10.922044], [4.514923, 10.715059, 11.353718], [2.513789, 10.131336, 13.129489], [6.019459, 9.268222, 7.001152], [0.000176, 0.000151, 8.787226], [-5.015926, 9.846463, 9.218529], [0.000275, -2.6e-05, 10.924223], [-5.015944, 9.846354, 11.353913], [6.019716, 9.266054, 13.140758], [-1.319637, 4.873571, 19.98134], [3.568208, 5.816969, 18.303198], [-1.314413, 4.875657, 16.626678], [1.943019, 4.876018, 19.983648], [0.316679, 5.813979, 18.307485], [1.944245, 4.880163, 16.62405], [10.090163, 2.053477, 19.979976], [1.939952, 2.999015, 18.30174], [10.088588, 2.052666, 16.622962], [0.310056, 2.052202, 19.979418], [-1.31995, 2.992774, 18.301609], [0.310797, 2.052923, 16.620589], [5.201824, 4.876129, 19.978911], [-2.95339, 5.811994, 18.304231], [5.20066, 4.877073, 16.620911], [8.461056, 4.876147, 19.981838], [6.83583, 5.814183, 18.300315], [8.463017, 4.874134, 16.619851], [3.568232, 2.053131, 19.980506], [8.459444, 2.998606, 18.302192], [3.568224, 2.048547, 16.623656], [6.829626, 2.054811, 19.98157], [5.198156, 2.994027, 18.301783], [6.825288, 2.051275, 16.625955], [-4.582247, 10.522543, 19.980229], [6.824229, 0.168693, 18.309173], [-4.58002, 10.517792, 16.624698], [-1.321292, 10.524947, 19.987874], [3.572414, 0.166477, 18.305683], [-1.322572, 10.518004, 16.634093], [6.829699, 7.698618, 19.979966], [-1.320669, 8.644055, 18.312088], [6.831884, 7.69836, 16.621695], [-2.952205, 7.69745, 19.983995], [-4.580704, 8.63859, 18.303432], [-2.945681, 7.69508, 16.631348], [1.941052, 10.525759, 19.984778], [0.30594, 0.167729, 18.300822], [1.935014, 10.525612, 16.634506], [5.202272, 10.525176, 19.982353], [10.095314, 0.169241, 18.30445], [5.198718, 10.52573, 16.621268], [0.309792, 7.698317, 19.986696], [5.201926, 8.64769, 18.302906], [0.312391, 7.701342, 16.638278], [3.573387, 7.699992, 19.983134], [1.941095, 8.642661, 18.310166], [3.56979, 7.706562, 16.628765]]}}, "notes_on_the_results": {"warnings": ["One barrier is too near zero for this method to settle the type of alignment."]}, "run_times": ["r²SCAN+rVV10 relaxation of a free sheet in VASP, on 9×9 k-points (6 atoms): 499 s on 16 vCPUs (AMD EPYC).", "r²SCAN and HSE06 bands of a free sheet in VASP, on 18×18 k-points (6 atoms): 1,221 s on 16 vCPUs (AMD EPYC).", "r²SCAN bands of a free sheet with spin–orbit coupling in VASP, on 36×36 k-points (6 atoms): 380 s on 16 vCPUs (AMD EPYC).", "r²SCAN+rVV10 relaxation of a free sheet in VASP, on 5×5 k-points (12 atoms): 1,054 s on 16 vCPUs (AMD EPYC).", "r²SCAN and HSE06 bands of a free sheet in VASP, on 6×6 k-points (12 atoms): 244 s on 60 vCPUs (AMD EPYC).", "r²SCAN bands of a free sheet with spin–orbit coupling in VASP, on 6×6 k-points (12 atoms): 216 s on 60 vCPUs (AMD EPYC).", "r²SCAN+rVV10 search for the stack's spacing in VASP, on 2×2 k-points (126 atoms): 2,936 s on 60 vCPUs (AMD EPYC).", "r²SCAN+rVV10 relaxation of the stack in VASP, on 2×2 k-points (126 atoms): 3,364 s on 60 vCPUs (AMD EPYC).", "r²SCAN+rVV10 energy and dipole of the stack in VASP, on 2×2 k-points (126 atoms): 1,226 s on 60 vCPUs (Intel Xeon).", "r²SCAN+rVV10 energy and dipole of the stack's lower sheet in VASP, on 2×2 k-points (78 atoms): 1,007 s on 60 vCPUs (Intel Xeon).", "r²SCAN+rVV10 energy and dipole of the stack's upper sheet in VASP, on 2×2 k-points (48 atoms): 1,006 s on 60 vCPUs (AMD EPYC)."]}